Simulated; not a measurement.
{"material": "AlN with Mg on 16.7% of the cation sites and Zr on 16.7% of the cation sites, as a (0001) film at -1% biaxial strain", "series": ["AlN with 8 Mg on cation sites and 8 X on cation sites, in a cell of 48 formula units, as a film at -1% strain: the element X changes", "AlN with n Mg on cation sites and n Zr on cation sites, in a cell of 48 formula units, as a film at -1% strain: the number n changes", "AlN with 8 Mg on cation sites and 8 Zr on cation sites, in a cell of 48 formula units, as a film: the strain changes", "AlN with 8 X on cation sites and 8 Zr on cation sites, in a cell of 48 formula units, as a film at -1% strain: the element X changes"], "method": "Plane-wave PAW DFT in our DFT code, with static nuclei, in a neutral periodic cell of 48 formula units, Al32Mg8Zr8N48. Structures were searched with the learned potential PET-MAD, which also proposed the steps, and relaxed on r²SCAN+rVV10's forces at the k-point (¼, ¼, ¼). Values in r²SCAN, PBEsol and LDA are each relaxed again in that functional, on its own lattice, and HSE06's are single points on the r²SCAN+rVV10 structures. Energies, gaps and charges are taken on four k-points that include Γ, after a search for lower electronic states, which also tries spin in the main method, and in the others if the gap is narrow. A gap is between the last filled and the first empty level there, a defect's included. The smooth cutoff is centred at 570 eV, or 510 eV in HSE06. The film is a bulk cell with no surfaces, whose plane is held at this strain from the same composition's stress-free wurtzite phase (positive is tensile). Its height is free. The cations are in one fixed quasi-random arrangement. Coordinations are Hoppe's effective ones, with their weighted bond lengths. The layered structure is the wurtzite's own cell, relaxed with each column's mean buckling held at zero, so it needn't be a minimum. Two cells' levels are lined up by the mean electrostatic potential at their N atoms. There is no vibrational, surface or interface energy.", "known_errors": ["The checks against measurements give mean differences, for r²SCAN+rVV10 unless another method is named. Our marks were set beforehand. A value's is in brackets, and changes between compositions or stresses have to be within 50% of their size, with 80% going the right way.", "The lattice constant a, against AlScN and GaScN films: 0.8% off on 13 values (mark 1%); the changes are 31% off; 9 of 9 go the right way. This met our marks.", "The ratio c/a, against AlScN, AlBN, GaScN and ZnMgO films: 0.9% off on 20 values (mark 1.5%); the changes are 33% off; 12 of 12 go the right way. This met our marks.", "The HSE06 gap, against AlScN, AlBN, AlYN and ZnMgO films: 12% off on 13 values (mark 10%); the changes are 39% off; 7 of 8 go the right way. This missed our marks.", "The dopant's share past which rock salt is lower than wurtzite, against where it first appears in films: 33% off on 4 values (mark 25%). This missed our marks. It's 49% against 35 to 40% in AlScN, 37% against 58% in ZnMgO, and 19% against 30% in AlCrN.", "Other dopants weren't checked, nor the effects of vacancies or strain.", "VASP's r²SCAN+rVV10 differs by 1% on 7 energies (of 339 meV per formula unit on average).", "In undoped crystals, on 33 energies (of 350 meV per formula unit on average), the differences from the RPA are 3% for r²SCAN+rVV10, 5% for r²SCAN, 9% for PBEsol, 6% for LDA and 4% for HSE06.", "A doped cell's stress-free phases are searched twice, the second time harder. So a lower form may remain.", "Another quasi-random arrangement of the dopants changed 36 energies between phases by 5% on average, and 27 meV per formula unit at most."], "energy_over_the_wurtzite_phase_meV_per_formula_unit": {"layered hexagonal (held flat)": {"r²SCAN+rVV10": 321.7, "r²SCAN": 328.1, "PBEsol": 283.9, "LDA": 285.7, "HSE06": 314.8, "methods_agree_on_the_sign": "yes"}}, "lowest_of_these": {"r²SCAN+rVV10": "wurtzite", "r²SCAN": "wurtzite", "PBEsol": "wurtzite", "LDA": "wurtzite", "HSE06": "wurtzite"}, "changes": {"from": "AlN with Mg on 16.7% of the cation sites and Zr on 16.7% of the cation sites, as a (0001) film at 0% biaxial strain", "the layered hexagonal (held flat) phase's energy over the wurtzite phase's, in meV per formula unit": {"r²SCAN+rVV10": 67.1, "r²SCAN": 65.8, "PBEsol": 65.6, "LDA": 68.0, "HSE06": 65.7, "methods_agree_on_the_sign": "yes"}, "the wurtzite phase's gap, in eV": {"r²SCAN+rVV10": 0.06, "r²SCAN": 0.07, "PBEsol": 0.06, "LDA": 0.08, "HSE06": 0.07, "methods_agree_on_the_sign": "yes"}, "the wurtzite phase's last filled and first empty levels, in eV": {"HSE06": [-0.05, 0.01]}}, "phases": {"wurtzite": {"search": "PET-MAD relaxed 17 starts, of which 17 kept this phase, and r²SCAN+rVV10 refined 1.", "r²SCAN+rVV10": {"a_A": 3.211, "c_A": 5.089, "c_over_a": 1.585, "mean_u": 0.386, "least_and_most_buckling_of_a_column_A": [0.37, 0.69], "volume_per_cation_site_A3": 22.72, "by_element": {"Al": {"coordination": 3.9, "bond_A": 1.896, "bader_charge_e": 2.49}, "Mg": {"coordination": 3.9, "bond_A": 2.053, "bader_charge_e": 1.69}, "Zr": {"coordination": 3.9, "bond_A": 2.055, "bader_charge_e": 2.28}, "N": {"coordination": 3.8, "bond_A": 1.935, "bader_charge_e": -2.33}}, "mean_stress_in_the_plane_GPa": -3.3}, "r²SCAN": {"a_A": 3.214, "c_A": 5.101}, "PBEsol": {"a_A": 3.218, "c_A": 5.089}, "LDA": {"a_A": 3.194, "c_A": 5.042}, "gap_eV": {"r²SCAN+rVV10": 2.43, "r²SCAN": 2.45, "PBEsol": 2.06, "LDA": 2.04, "HSE06": 3.23}}, "layered hexagonal (held flat)": {"r²SCAN+rVV10": {"a_A": 3.211, "c_A": 4.599, "c_over_a": 1.432, "mean_u": 0.5, "least_and_most_buckling_of_a_column_A": [0.0, 0.0], "volume_per_cation_site_A3": 20.53, "by_element": {"Al": {"coordination": 3.4, "bond_A": 1.827, "bader_charge_e": 2.52}, "Mg": {"coordination": 3.7, "bond_A": 1.974, "bader_charge_e": 1.7}, "Zr": {"coordination": 4.1, "bond_A": 2.029, "bader_charge_e": 2.28}, "N": {"coordination": 3.4, "bond_A": 1.871, "bader_charge_e": -2.34}}, "mean_stress_in_the_plane_GPa": -30.9}, "r²SCAN": {"a_A": 3.214, "c_A": 4.622}, "PBEsol": {"a_A": 3.218, "c_A": 4.576}, "LDA": {"a_A": 3.194, "c_A": 4.524}, "gap_eV": {"r²SCAN+rVV10": 1.01, "r²SCAN": 1.06, "PBEsol": 0.66, "LDA": 0.59, "HSE06": 1.7}, "last_filled_and_first_empty_levels'_shifts_from_the_wurtzite_phase_eV": {"HSE06": [0.89, -0.64]}}}, "r²SCAN+rVV10_structure_of_the_wurtzite_phase": {"cell_A": [[9.632, 0.0, 0.0], [0.0, 11.122, 0.0], [0.0, 0.0, 10.179]], "fractional_positions": {"Al": "0.9934 0.0100 0.9979; 0.1668 0.2414 0.0011; 0.0026 0.1606 0.2493; 0.9934 0.0070 0.5022; 0.1594 0.2490 0.5033; 0.9988 0.1689 0.7495; 0.1667 0.4088 0.7480; 0.9963 0.6739 0.2602; 0.1617 0.9304 0.2517; 0.9951 0.4970 0.5162; 0.9880 0.6676 0.7475; 0.1648 0.9319 0.7515; 0.3294 0.1667 0.2569; 0.5046 0.4036 0.2534; 0.5075 0.2448 0.5053; 0.3371 0.4929 0.0051; 0.5051 0.7535 0.9905; 0.5045 0.9278 0.2572; 0.5125 0.7573 0.5094; 0.4994 0.9142 0.7479; 0.8317 0.2396 0.9930; 0.6679 0.1567 0.2562; 0.6703 0.9972 0.5021; 0.8330 0.2437 0.5072; 0.6695 0.1605 0.7430; 0.8261 0.4105 0.7470; 0.6587 0.5002 0.9909; 0.8354 0.9246 0.2551; 0.6730 0.5002 0.5128; 0.8310 0.7558 0.5073; 0.6696 0.6685 0.7527; 0.8359 0.9218 0.7514", "Mg": "0.1653 0.4062 0.2498; 0.3397 0.0004 0.0021; 0.3393 0.0067 0.4927; 0.3322 0.1607 0.7383; 0.5033 0.4141 0.7455; 0.3418 0.6657 0.7599; 0.6692 0.9929 0.9956; 0.8245 0.7611 0.9955", "Zr": "0.9971 0.4939 0.9863; 0.1547 0.7639 0.9824; 0.1680 0.7615 0.5134; 0.5022 0.2462 0.9920; 0.3333 0.6709 0.2282; 0.3343 0.4910 0.4951; 0.8351 0.4076 0.2539; 0.6703 0.6703 0.2464", "N": "0.9971 0.0023 0.1890; 0.1629 0.2354 0.1868; 0.9952 0.1684 0.4375; 0.1469 0.4148 0.4499; 0.9987 0.0064 0.6872; 0.1512 0.2533 0.6866; 0.9994 0.1737 0.9386; 0.1800 0.4086 0.9409; 0.9970 0.5148 0.1912; 0.1498 0.7624 0.1970; 0.9922 0.6616 0.4500; 0.1488 0.9251 0.4357; 0.9963 0.4983 0.7066; 0.1530 0.7572 0.7177; 0.9875 0.6640 0.9303; 0.1553 0.9365 0.9366; 0.3342 0.0007 0.2132; 0.5044 0.2422 0.2022; 0.3321 0.1903 0.4414; 0.5238 0.4108 0.4396; 0.3324 0.9815 0.6896; 0.5145 0.2422 0.6865; 0.3253 0.1714 0.9419; 0.4971 0.4255 0.9471; 0.3465 0.4887 0.1980; 0.5055 0.7683 0.1817; 0.3472 0.6755 0.4383; 0.5176 0.9101 0.4391; 0.3198 0.4958 0.6893; 0.5139 0.7500 0.6899; 0.3361 0.6612 0.9771; 0.4995 0.9046 0.9306; 0.6699 0.9991 0.2021; 0.8332 0.2352 0.1846; 0.6723 0.1637 0.4425; 0.8342 0.4142 0.4570; 0.6701 0.9970 0.6882; 0.8341 0.2482 0.6912; 0.6780 0.1649 0.9279; 0.8154 0.4057 0.9406; 0.6599 0.4904 0.1834; 0.8436 0.7601 0.2031; 0.6719 0.6641 0.4498; 0.8366 0.9171 0.4444; 0.6799 0.5077 0.6935; 0.8324 0.7539 0.6924; 0.6581 0.6601 0.9434; 0.8490 0.9254 0.9315"}}, "run_times": ["one phase's search with PET-MAD, and its r²SCAN+rVV10 relaxations in our DFT code (96 atoms): 170 s on 4 vCPUs (AMD EPYC).", "one phase's search with PET-MAD, and its r²SCAN+rVV10 relaxations in our DFT code (96 atoms): 181 s on 8 vCPUs (AMD EPYC).", "one phase's r²SCAN+rVV10 relaxations in our DFT code as a clamped film, with starts and steps from PET-MAD (96 atoms): 142 s on 8 vCPUs (Intel Xeon).", "one route's r²SCAN+rVV10 relaxations and elastic bands in our DFT code, with starts and steps from PET-MAD (96 atoms): 599 s on 8 vCPUs (AMD EPYC 9755).", "r²SCAN+rVV10 single points in our DFT code, with a search for lower electronic states and Bader charges (96 atoms): 494 s on 8 vCPUs (AMD EPYC 9755).", "the phases, bands and saddle relaxed again in r²SCAN, in our DFT code, with steps from PET-MAD (96 atoms): 415 s on 8 vCPUs (AMD EPYC 9755).", "r²SCAN single points in our DFT code, with a search for lower electronic states (96 atoms): 260 s on 8 vCPUs (AMD EPYC 9755).", "the phases, bands and saddle relaxed again in PBEsol, in our DFT code, with steps from PET-MAD (96 atoms): 343 s on 8 vCPUs (AMD EPYC 9755).", "PBEsol single points in our DFT code, with a search for lower electronic states (96 atoms): 183 s on 8 vCPUs (AMD EPYC 9755).", "the phases, bands and saddle relaxed again in LDA, in our DFT code, with steps from PET-MAD (96 atoms): 462 s on 8 vCPUs (AMD EPYC 9755).", "LDA single points in our DFT code, with a search for lower electronic states (96 atoms): 233 s on 8 vCPUs (AMD EPYC 9755).", "HSE06 single points in our DFT code, with a search for lower electronic states (96 atoms): 54 s on one H100."]}